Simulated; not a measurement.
{"formula": "KLuW2O8", "space_group": "C2/c", "property": "relaxed structure and ground state", "method": {"name": "vdW-DF3-opt2", "program": "VASP 6.6.1", "in_general": "The crystal is relaxed with density functional theory in VASP, a plane-wave PAW code, using vdW-DF3-opt2, a nonlocal van der Waals functional, with spin. DFT starts from a learned potential's guess (PET-MAD or PET-OMat) where that lies near the starting structure, and from the starting structure too where the guess goes far. A few collinear magnetic orders are tried wherever a moment survives, and the relaxation keeps the starting symmetry unless such an order lowers it. All this is at 0 K, for perfectly ordered crystals, without zero-point energy, spin–orbit coupling or a Hubbard U. VASP gives the energies, forces and stresses, and our own optimiser moves the atoms and the cell, with the stress corrected for the finite cutoff."}, "structure": {"cell": {"a": 10.635, "b": 10.26, "c": 7.476, "beta": 130.77}, "sites": [["K", "4e", 0, 0.2024, 0.25], ["Lu", "4e", 0, 0.7726, 0.25], ["W", "8f", 0.1982, 0.5003, 0.2347], ["O", "8f", 0.022, 0.3899, 0.9681], ["O", "8f", 0.1239, 0.0849, 0.6865], ["O", "8f", 0.1924, 0.4242, 0.4472], ["O", "8f", 0.221, 0.1592, 0.1208]], "relaxed_in": "vdW-DF3-opt2", "starting_structure": "a measured one from the Crystallography Open Database", "before_relaxation": {"space_group": "C2/c", "cell": {"a": 10.591, "b": 10.245, "c": 7.5, "beta": 130.73}, "sites": [["K", "4e", 0, 0.201, 0.25], ["Lu", "4e", 0, 0.7718, 0.25], ["W", "8f", 0.1971, 0.4999, 0.2356], ["O", "8f", 0.0233, 0.3894, 0.9686], ["O", "8f", 0.1266, 0.083, 0.6891], ["O", "8f", 0.1901, 0.4232, 0.4421], ["O", "8f", 0.2212, 0.1588, 0.1218]]}}, "values": {"volume_Å3_per_atom": 12.87, "density_g_per_cm3": 7.63, "formation_energy_eV_per_atom": -2.731, "band_gap_eV": 3.45, "least_direct_gap_eV": 3.47, "magnetic_order": "none"}, "measured": ["Measured at an unlisted temperature: a = 10.591 Å, b = 10.245 Å, c = 7.500 Å and β = 130.73° (Wang et al., Crystal Growth & Design, 2005; COD 4505086). The relaxed volume is 0.2% larger. In the measured cell, the relaxed fractional coordinates put every atom within 0.04 Å of its measured place."], "notes_on_the_results": {"notes": ["Relaxed KLuW₂O₈: space group C2/c, 24 atoms in the primitive cell, 12.87 Å³ per atom, 7.63 g/cm³", "Neighbours: K has 12 O at 2.76 to 3.39 Å [2 more O at 3.84 Å]. Lu has 8 O (6 at 2.22 to 2.28 and 2 at 2.71 Å). W has 6 O at 1.80 to 2.25 Å [WO₆ octahedron, uneven bonds, angles 73 to 105°]. O1 has 2 W at 1.97 and 2.10 Å, 1 Lu at 2.23 Å and 1 K at 2.97 Å. O2 has 1 W at 1.80 Å, 1 Lu at 2.22 Å and 2 K at 2.87 and 3.39 Å. O3 has 2 W at 1.81 and 2.25 Å (134° apart) and 2 K at 2.76 and 2.80 Å. O4 has 1 W at 1.83 Å, 2 Lu at 2.28 and 2.71 Å and 1 K at 3.10 Å. The shortest W–W distance is 3.28 Å, Lu–W 3.55 Å, K–W 3.65 Å and K–Lu 3.75 Å.", "Formation energy: −2.731 eV per atom, from bcc K (space group Im-3m), hcp Lu (space group P6_3/mmc), bcc W (space group Im-3m) and O₂ molecules.", "Magnetism: no moments survive from a start with parallel spins.", "Band gap (vdW-DF3-opt2): 3.45 eV, indirect, from a point near k = (0.24, 0.41, −0.18) to a point near k = (0, 0.5, 0). At their nearest, the two edges' k-points lie 0.17 Å⁻¹ apart. The least direct gap is 3.47 eV, at a point near k = (0, 0.44, 0). Here k is in the reciprocal axes of the conventional cell."]}, "run_times": {"this_calculation": ["VASP, vdW-DF3-opt2 single point, 2 runs (24 atoms): 99 s (16 k-points, spin-polarised, light settings) and 3.4 min (4×4×4 k-mesh) on 32 vCPUs (AMD EPYC).", "The learned potential PET-OMat, finite-difference Hessian to precondition DFT's relaxation (24 atoms): 15 s on 4 vCPUs (AMD EPYC).", "VASP, vdW-DF3-opt2 relaxation (24 atoms, 16 k-points, 5 steps): 7.0 min on 32 vCPUs (AMD EPYC).", "VASP, vdW-DF3-opt2 single point with band energies (24 atoms, 3×3×3 k-mesh, bands at 126 k-points): 8.2 min on 32 vCPUs (AMD EPYC).", "Together these used 11 vCPU-hours."]}}